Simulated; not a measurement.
{"formula": "HfZrO4", "space_group": "P2_1", "property": "a dopant's or impurity's charge states, levels and formation energy", "of": {"defect": "Cr on Zr's site"}, "series": ["Guests on Zr's site in HfZrO4 (P2_1)", "Cr on Zr's site in different crystals"], "results": {"r²SCAN": {"method": {"name": "r²SCAN supercell at one k-point, searched from several starting structures in PBEsol, corrected for its size, and set against HSE06's band edges, with the energies of the states that are stable or nearly so from a larger supercell of 192 atoms", "program": "VASP 6.6.1 for the supercells and the alignment of the band edges, and our DFT code for the host's permittivities, gap in HSE06 and competing phases, with our own scripts for the search, the relaxations and the size correction", "known_error": "As it's run here, against 45 measured levels of 3d metals on a site (19 in Si or Ge), this method was 0.21 eV off on average, or 17% of the gap (101% at worst), and mostly too high, where guessing mid-gap is 24% off. Any that it didn't find in the gap (8) count as at its edge. That missed our pass mark, since it often mistook the change from one guest to another. As it's run here, 30 levels of 3d metals were 0.19 eV from measured ones on average, or 22% of their mean depth, and mostly too high. Any that it didn't find in the gap (1) count as at its edge. The tests of the method as it's run here weren't blind: the calculation, and our rules for which values count, were refined after results on those cases had been seen, though nothing was fitted to them. With earlier builds and no larger supercell, a blind test passed our mark on 28 levels of Ti to Cu, nearly all in tetrahedral semiconductors, whose depths were 0.18 eV from measured ones on average (21% of the mean depth), though both in gaps of over 3.5 eV were 0.8 eV too high. Formation energies were checked only for 8 interstitial 3d metals in Si, and were 0.43 eV (16%) from measured ones on average, and mostly too low.", "formation_energies": "They are VASP's, all lowered by 0.03 eV, which is our DFT code's difference from it on single points at a charge of −1, each with its own elements. That is because VASP's PAW files here are lighter."}, "values": {"host_band_gap_in_HSE06_eV": 5.71, "stable_charges": null, "transition_levels": [{"charges": "+2/+1", "above_valence_band_eV": 0.91, "below_conduction_band_eV": 4.79}, {"charges": "+1/0", "above_valence_band_eV": 1.43, "below_conduction_band_eV": 4.27}, {"charges": "0/-1", "above_valence_band_eV": 2.03, "below_conduction_band_eV": 3.67}, {"charges": "-1/-2", "above_valence_band_eV": 4.43, "below_conduction_band_eV": 1.27}, {"charges": "-2/-3", "above_valence_band_eV": null, "below_conduction_band_eV": null}, {"charges": "-3/-4", "above_valence_band_eV": null, "below_conduction_band_eV": null}], "formation_energy_with_fermi_level_at_valence_band_top_eV": {"+2": -0.95, "+1": -0.04, "0": 1.39, "-1": 3.42, "-2": 7.86, "-3": null, "-4": 18.97}, "formation_energy_with_fermi_level_in_mid_gap_eV": 0.57, "growth_for_these_energies": {"favours_the_defect": "most", "chemical_potentials_from_elements_at_0_K_eV": {"Cr": -4.49, "Zr": -9.04}, "in_equilibrium_with": ["the phases into which the crystal would decompose, in its place", "O₂ gas at 1000 K and 1 bar", "solid Cr₂O₃ from the Materials Project", "solid ZrO₂ from the Materials Project"]}, "unpaired_electrons": {"+2": 0, "+1": 1, "0": 2, "-1": 3, "-2": 4, "-4": 4}, "capture_of_a_carrier": {"charge_before": 0, "captures": "electron", "zero_phonon_line_eV": 3.67, "relaxation_energy_eV": 1.22, "mean_phonon_energy_meV": 71, "huang_rhys_factor": 17.2, "classical_barrier_to_nonradiative_capture_eV": 1.24, "emission_peak_if_radiative_eV": 2.46, "emission_width_at_300_K_eV": 0.74}}, "bader_charges": {"method": "Bader's partition of r²SCAN's density in our DFT code, on VASP's structures and spins, in units of e. They are usually much smaller than formal charges.", "by_the_cell's_charge": {"+2": {"guest": 2.28, "atom_that_it_replaces": 2.69, "nearest_neighbours": [{"element": "O", "count": 5, "mean_charge": -1.07, "in_the_perfect_crystal": -1.35}]}, "+1": {"guest": 2.18, "atom_that_it_replaces": 2.69, "nearest_neighbours": [{"element": "O", "count": 4, "mean_charge": -1.13, "in_the_perfect_crystal": -1.35}]}, "0": {"guest": 2.07, "atom_that_it_replaces": 2.69, "nearest_neighbours": [{"element": "O", "count": 6, "mean_charge": -1.27, "in_the_perfect_crystal": -1.36}]}, "−1": {"guest": 1.88, "atom_that_it_replaces": 2.69, "nearest_neighbours": [{"element": "O", "count": 6, "mean_charge": -1.32, "in_the_perfect_crystal": -1.36}]}, "−2": {"guest": 1.51, "atom_that_it_replaces": 2.69, "nearest_neighbours": [{"element": "O", "count": 5, "mean_charge": -1.35, "in_the_perfect_crystal": -1.35}]}, "−4": {"guest": 0.99, "atom_that_it_replaces": 2.69, "nearest_neighbours": [{"element": "O", "count": 3, "mean_charge": -1.36, "in_the_perfect_crystal": -1.35}]}}}, "second_code": {"method": "Our DFT code repeated the stable states in r²SCAN as single points on VASP's structures and spins, with its own PAW files and its own energies of the elements. It then searched each for a lower electronic state, with the spin free and the atoms held. The structures, the band edges, any change in a larger supercell and any hydrogen-like estimate are taken from the first calculation, so those aren't checked.", "levels_above_valence_band": {"(+2/+1)": {"VASP_eV": 0.91, "dft_eV": 0.89, "difference_as_percent_of_the_gap": -0.4}, "(+1/0)": {"VASP_eV": 1.43, "dft_eV": 1.46, "difference_as_percent_of_the_gap": 0.5}, "(0/−1)": {"VASP_eV": 2.03, "dft_eV": 2.04, "difference_as_percent_of_the_gap": 0.2}, "(−1/−2)": {"VASP_eV": 4.43, "dft_eV": 4.47, "difference_as_percent_of_the_gap": 0.6}}, "formation_energy_from_the_elements_in_mid_gap": {"VASP_eV": 5.16, "dft_eV": 5.13, "difference_as_percent": -0.6}, "search_by_charge": {"+2": "It found no state more than 0.05 eV lower.", "+1": "It found no state more than 0.05 eV lower.", "0": "It found no state more than 0.05 eV lower.", "−1": "It found no state more than 0.05 eV lower.", "−2": "It found no state more than 0.05 eV lower.", "−4": "It found no state more than 0.05 eV lower."}}, "g0w0": {"method": "Our DFT code ran G₀W₀ from r²SCAN, without spin–orbit coupling, on the host's own cell, with a k-mesh of 3×3×3, and on the defect's closed shells, with the supercell's 96 sites and one k-point. A closed shell's quasiparticle gives the level with the atoms held, and our own code corrects that for the cell's size, taking its charge as a point. VASP's energy of the relaxation that follows is added where an electron leaves, and subtracted where one arrives. A level that takes several electrons at once is the mean of its steps. These levels weren't converged in the cell's size or checked against measurements, and a d or f level can depend strongly on the functional from which G₀W₀ starts.", "host's_gap_eV": 6.01, "levels": {"(+2/+1)": {"r²SCAN's_level_as_percent_of_HSE06's_gap": 16, "G₀W₀'s_level_above_its_valence_band_eV": 0.9, "as_percent_of_its_gap": 15, "steps": [{"from_charge": 2, "to_charge": 1, "G₀W₀'s_level_with_the_atoms_held_eV": 1.89, "r²SCAN's_relaxation_energy_eV": 0.88, "change_in_a_larger_supercell_eV": -0.11}]}}}}, "HSE06": {"method": {"name": "HSE06 supercell at one k-point, with the atoms relaxed from where r²SCAN left them after a search in PBEsol, and corrected for its size, with r²SCAN's changes of energy in a larger supercell of 192 atoms", "program": "Our DFT code, after the semilocal runs in VASP 6.6.1, with our own scripts for the search, the relaxations and the size correction", "known_error": "As it's run here, against 45 measured levels of 3d metals on a site (19 in Si or Ge), this method was 0.18 eV off on average, or 16% of the gap (101% at worst), where guessing mid-gap is 24% off. Any that it didn't find in the gap (7) count as at its edge. That missed our pass mark, since it often mistook the change from one guest to another. As it's run here, 30 levels of 3d metals were 0.18 eV from measured ones on average, or 21% of their mean depth. Any that it didn't find in the gap (5) count as at its edge. The tests of the method as it's run here weren't blind: the calculation, and our rules for which values count, were refined after results on those cases had been seen, though nothing was fitted to them."}, "values": {"host_band_gap_eV": 5.74, "stable_charges": null, "transition_levels": [{"charges": "+2/+1", "above_valence_band_eV": 0.33, "below_conduction_band_eV": 5.41}, {"charges": "+1/0", "above_valence_band_eV": 1.06, "below_conduction_band_eV": 4.68}, {"charges": "0/-1", "above_valence_band_eV": 1.65, "below_conduction_band_eV": 4.09}, {"charges": "-1/-2", "above_valence_band_eV": 4.21, "below_conduction_band_eV": 1.52}, {"charges": "-2/-4", "above_valence_band_eV": null, "below_conduction_band_eV": null}], "capture_of_a_carrier": {"charge_before": 0, "captures": "electron", "zero_phonon_line_eV": 4.09, "relaxation_energy_eV": 1.36, "mean_phonon_energy_meV": 75, "huang_rhys_factor": 18.2, "classical_barrier_to_nonradiative_capture_eV": 1.37, "emission_peak_if_radiative_eV": 2.73, "emission_width_at_300_K_eV": 0.79}}}, "DD-RSH-CAM": {"method": {"name": "DD-RSH-CAM supercell at one k-point, with the atoms relaxed from where r²SCAN left them after a search in PBEsol, and corrected for its size, with r²SCAN's changes of energy in a larger supercell of 192 atoms", "program": "Our DFT code, after the semilocal runs in VASP 6.6.1, with our own scripts for the search, the relaxations and the size correction", "known_error": "As it's run here, against 42 measured levels of 3d metals on a site (19 in Si or Ge), this method was 0.23 eV off on average, or 19% of the gap (89% at worst), where guessing mid-gap is 24% off. Any that it didn't find in the gap (7) count as at its edge. That missed our pass mark, since it often mistook the change from one guest to another. It gave no value for 3 more. As it's run here, 27 levels of 3d metals were 0.44 eV from measured ones on average, or 51% of their mean depth. We count that as a miss. Any that it didn't find in the gap (7) count as at its edge. It gave no value for 3 more, which may be the harder ones. The tests of the method as it's run here weren't blind: the calculation, and our rules for which values count, were refined after results on those cases had been seen, though nothing was fitted to them."}, "values": {"stable_charges": null, "transition_levels": null}}}, "formation_energy_from_the_elements_in_mid_gap": {"about": "The guest comes from its element at 0 K, and any atom that it replaces returns to its own, so no compound limits their chemical potentials. The Fermi level is in the middle of HSE06's gap, and each method has its own lowest charge there. The elements have r²SCAN's structures and magnetic orders in each method, but for weak moments and moves worth under 0.05 eV, and any change that r²SCAN found in a larger supercell is added in each. Unless it's noted otherwise, the r²SCAN and rev-vdW-DF2 values are VASP's, shifted by our DFT code's difference from it on single points in r²SCAN. The HSE06 value comes from the same code and supercells as its levels, with no dispersion forces. The rev-vdW-DF2 value comes from single points in VASP on r²SCAN's structures and spins, at each charge within 0.5 eV of the lowest in r²SCAN. HSE06's and rev-vdW-DF2's formation energies haven't been checked against measurements.", "r²SCAN": {"program": "VASP, shifted towards our DFT code", "charge": -1, "energy_eV": 5.13}, "HSE06": {"no_value": "It isn't settled in this method."}, "rev-vdW-DF2": {"program": "VASP, shifted towards our DFT code", "charge": -1, "energy_eV": 5.46}, "agreement": {"on_the_sign": "they agree", "spread_eV": 0.33, "spread_as_percent_of_the_mean_size": 6}}, "explaining_quantities": {"about": "These are for the first supercell, and the charges that came out stable, except those whose energy is only an estimate. Each functional relaxes from the last one's structure, and stops once it's predicted to gain under 8 meV more (16 in r²SCAN, after its first step), so distances may be a few hundredths of an Å off its own minimum, or still the last one's. One k-point can split bonds that should be equal, by as much as 6% for a soft centre in a narrow gap, and so a splitting of that size doesn't show a real distortion. A guest's move off its site may be false too. Orbitals are Kohn–Sham ones at the supercell's one k-point, which misses the band edges, and count from that functional's own valence-band top with no correction for the cell's charge, so they aren't transition levels. The nearest atoms needn't all be bonded.", "host_band_edges_on_r²SCAN's_structure_with_the_mean_potentials_aligned": {"r²SCAN": {"valence_band_top_eV": 0.0, "conduction_band_bottom_eV": 4.57}, "HSE06": {"valence_band_top_eV": -0.73, "conduction_band_bottom_eV": 4.98}}, "host_static_permittivity_in_r²SCAN_principal_values": [20.5, 24.6, 25.8], "r²SCAN": {"moments_and_shares": "within VASP's atomic spheres", "nearest_atoms_of_the_replaced_atom_Å": {"O": [2.04, 2.14, 2.14, 2.15, 2.17, 2.27, 2.27]}, "by_charge": {"+2": {"is_settled": false, "nearest_atoms_Å": {"O": [1.65, 1.78, 1.8, 1.81, 1.98, 2.21, 2.94]}, "guest_off_its_site_Å": 0.24, "largest_move_of_a_host_atom_Å": 0.51, "the_cell's_moment_μB": 0, "highest_filled_orbital": {"eV": -0.07, "percent_on_the_guest": 0}, "lowest_empty_orbital": {"eV": 1.01, "percent_on_the_guest": 70}}, "+1": {"is_settled": false, "nearest_atoms_Å": {"O": [1.65, 1.84, 1.87, 1.93, 2.12, 2.15, 2.92]}, "guest_off_its_site_Å": 0.31, "largest_move_of_a_host_atom_Å": 0.5, "the_cell's_moment_μB": 1, "moment_on_the_guest_μB": 1.12, "highest_filled_orbital": {"eV": 0.05, "percent_on_the_guest": 45}, "lowest_empty_orbital": {"eV": 1.14, "percent_on_the_guest": 68}}, "0": {"is_settled": false, "no_atom_moved_in_this_functional": true, "nearest_atoms_Å": {"O": [1.8, 1.88, 1.97, 1.97, 2.15, 2.17, 2.81]}, "guest_off_its_site_Å": 0.26, "largest_move_of_a_host_atom_Å": 0.3, "the_cell's_moment_μB": 2, "moment_on_the_guest_μB": 1.92, "highest_filled_orbital": {"eV": 0.46, "percent_on_the_guest": 60}, "lowest_empty_orbital": {"eV": 1.7, "percent_on_the_guest": 71}}, "-1": {"is_settled": false, "no_atom_moved_in_this_functional": true, "nearest_atoms_Å": {"O": [1.95, 1.99, 2.04, 2.05, 2.13, 2.18, 2.83]}, "guest_off_its_site_Å": 0.31, "largest_move_of_a_host_atom_Å": 0.27, "the_cell's_moment_μB": 3, "moment_on_the_guest_μB": 2.66, "highest_filled_orbital": {"eV": 1.02, "percent_on_the_guest": 73}, "lowest_empty_orbital": {"eV": 3.85, "percent_on_the_guest": 70}}, "-2": {"is_settled": false, "no_atom_moved_in_this_functional": true, "nearest_atoms_Å": {"O": [2.01, 2.06, 2.15, 2.18, 2.25, 2.51, 2.69]}, "guest_off_its_site_Å": 0.23, "largest_move_of_a_host_atom_Å": 0.34, "the_cell's_moment_μB": 4, "moment_on_the_guest_μB": 3.35, "highest_filled_orbital": {"eV": 3.53, "percent_on_the_guest": 82}, "lowest_empty_orbital": {"eV": 4.61, "percent_on_the_guest": 0}}, "-4": {"is_settled": false, "nearest_atoms_Å": {"O": [1.96, 1.98, 2.18, 2.48, 2.86, 2.89], "Zr": [2.93]}, "guest_off_its_site_Å": 0.87, "largest_move_of_a_host_atom_Å": 0.72, "the_cell's_moment_μB": 4, "moment_on_the_guest_μB": 3.39, "highest_filled_orbital": {"eV": 3.87, "percent_on_the_guest": 69}, "lowest_empty_orbital": {"eV": 4.62, "percent_on_the_guest": 1}}}}, "HSE06": {"moments_and_shares": "Hirshfeld's and Voronoi's, in our DFT code", "nearest_atoms_of_the_replaced_atom_Å": {"O": [2.04, 2.13, 2.14, 2.15, 2.16, 2.25, 2.26]}, "by_charge": {"+2": {"is_settled": false, "nearest_atoms_Å": {"O": [1.73, 1.78, 1.79, 1.99, 2.22, 2.95]}, "guest_off_its_site_Å": 0.24, "largest_move_of_a_host_atom_Å": 0.58, "the_cell's_moment_μB": 0, "highest_filled_orbital": {"eV": -0.07, "percent_on_the_guest": 0}, "lowest_empty_orbital": {"eV": 2.31, "percent_on_the_guest": 63}}, "+1": {"is_settled": false, "nearest_atoms_Å": {"O": [1.6, 1.82, 1.86, 1.92, 2.11, 2.13, 2.95]}, "guest_off_its_site_Å": 0.33, "largest_move_of_a_host_atom_Å": 0.57, "the_cell's_moment_μB": 1, "moment_on_the_guest_μB": 1.12, "highest_filled_orbital": {"eV": -0.08, "percent_on_the_guest": 0}, "lowest_empty_orbital": {"eV": 2.6, "percent_on_the_guest": 61}}, "0": {"is_settled": false, "nearest_atoms_Å": {"O": [1.79, 1.87, 1.95, 1.97, 2.13, 2.15, 2.82]}, "guest_off_its_site_Å": 0.26, "largest_move_of_a_host_atom_Å": 0.31, "the_cell's_moment_μB": 2, "moment_on_the_guest_μB": 1.98, "highest_filled_orbital": {"eV": -0.02, "percent_on_the_guest": 23}, "lowest_empty_orbital": {"eV": 3.06, "percent_on_the_guest": 66}}, "-1": {"is_settled": false, "nearest_atoms_Å": {"O": [1.95, 1.99, 2.04, 2.04, 2.11, 2.18, 2.82]}, "guest_off_its_site_Å": 0.3, "largest_move_of_a_host_atom_Å": 0.27, "the_cell's_moment_μB": 3, "moment_on_the_guest_μB": 2.8, "highest_filled_orbital": {"eV": 0.44, "percent_on_the_guest": 48}, "lowest_empty_orbital": {"eV": 5.23, "percent_on_the_guest": 59}}, "-2": {"is_settled": false, "nearest_atoms_Å": {"O": [2.04, 2.09, 2.16, 2.19, 2.28, 2.51, 2.67]}, "guest_off_its_site_Å": 0.2, "largest_move_of_a_host_atom_Å": 0.36, "the_cell's_moment_μB": 4, "moment_on_the_guest_μB": 3.63, "highest_filled_orbital": {"eV": 2.95, "percent_on_the_guest": 75}, "lowest_empty_orbital": {"eV": 5.81, "percent_on_the_guest": 0}}, "-4": {"is_settled": false, "nearest_atoms_Å": {"O": [1.97, 1.98, 2.21, 2.47, 2.88, 2.88], "Hf": [2.93]}, "guest_off_its_site_Å": 0.86, "largest_move_of_a_host_atom_Å": 0.72, "the_cell's_moment_μB": 4, "moment_on_the_guest_μB": 3.75, "highest_filled_orbital": {"eV": 3.97, "percent_on_the_guest": 49}, "lowest_empty_orbital": {"eV": 5.82, "percent_on_the_guest": 1}}}}}, "structure": {"host": {"relaxed_in": "r²SCAN", "relaxed_by": "our DFT code", "cell": {"a": 5.051, "b": 5.078, "c": 5.266, "beta": 90.03}, "sites": [["Hf", "2a", 0.2324, 0, 0.032], ["Zr", "2a", 0.234, 0.501, 0.4687], ["O", "2a", 0.0368, 0.2497, 0.7328], ["O", "2a", 0.0386, 0.7501, 0.7708], ["O", "2a", 0.428, 0.1385, 0.3663], ["O", "2a", 0.4337, 0.6431, 0.1328]], "starting_structure": "an ordered model of a disordered alloy, made by putting other elements into a structure from the Materials Project or the Crystallography Open Database and relaxing it with the learned potential PET-OMat"}, "defect_in_r²SCAN": {"supercell_vectors_Å": [[-0.005, 0.0, 10.532], [10.099, 0.0, 5.265], [-0.002, 10.155, 5.266]], "the_16_nearest_atoms_from_the_guest_by_charge_Å": {"+2, not settled": [["O", 1.14, 0.74, 0.93], ["O", -1.01, -0.81, 1.22], ["O", 0.87, -1.52, -0.41], ["O", -1.19, 1.24, -0.57], ["O", 0.87, 0.74, -1.62], ["O", -1.43, -1.15, -1.23], ["O", -1.35, 1.59, 2.07], ["O", 1.58, -1.67, 2.22], ["Hf", -0.11, -2.42, -2.22], ["Hf", -0.07, 2.63, -2.09], ["Zr", -2.43, -2.34, 0.43], ["O", 0.9, 3.36, -0.37], ["Hf", -2.52, 0.05, -2.52], ["Hf", 2.62, 0.11, -2.48], ["Zr", 2.65, -2.44, 0.49], ["Zr", -2.44, 2.64, 0.59]], "+1, not settled": [["O", 1.11, 0.64, 1.04], ["O", 0.81, 0.68, -1.51], ["O", 0.82, -1.65, -0.31], ["O", -1.32, 1.27, -0.61], ["O", -1.45, -1.14, -1.04], ["O", -1.09, -1.02, 1.54], ["O", -1.34, 1.53, 2.08], ["Hf", -0.15, -2.45, -2.08], ["O", 1.56, -1.72, 2.34], ["Hf", -0.16, 2.63, -2.01], ["Zr", -2.44, -2.35, 0.58], ["O", 0.84, 3.34, -0.29], ["Hf", -2.53, 0.07, -2.37], ["Hf", 2.6, 0.06, -2.41], ["Zr", 2.57, -2.46, 0.58], ["Zr", -2.48, 2.61, 0.64]], "0, not settled": [["O", 1.32, 0.73, 0.99], ["O", 0.83, -1.64, -0.38], ["O", 0.89, 0.8, -1.56], ["O", -1.34, 1.26, -0.71], ["O", -1.08, -1.06, 1.52], ["O", -1.47, -1.17, -1.1], ["O", -1.32, 1.51, 1.98], ["Hf", -0.15, -2.44, -2.14], ["O", 1.55, -1.74, 2.28], ["Hf", -0.14, 2.6, -2.07], ["Zr", -2.45, -2.36, 0.52], ["Hf", -2.51, 0.07, -2.42], ["O", 0.84, 3.38, -0.36], ["Hf", 2.57, 0.08, -2.45], ["Zr", 2.55, -2.45, 0.51], ["Zr", -2.48, 2.6, 0.56]], "-1, not settled": [["O", 0.91, -1.69, -0.33], ["O", 0.92, 0.88, -1.54], ["O", 1.53, 0.85, 1.06], ["O", -1.4, -1.06, -1.06], ["O", -1.05, -0.99, 1.56], ["O", -1.43, 1.45, -0.8], ["O", -1.26, 1.59, 1.97], ["Hf", -0.09, -2.36, -2.1], ["O", 1.6, -1.66, 2.32], ["Zr", -2.42, -2.29, 0.55], ["Hf", -0.12, 2.7, -2.03], ["Hf", -2.44, 0.2, -2.38], ["Hf", 2.61, 0.18, -2.41], ["Zr", 2.61, -2.37, 0.55], ["O", 0.88, 3.47, -0.33], ["Zr", -2.43, 2.7, 0.56]], "-2, not settled": [["O", 1.56, 0.82, 0.97], ["O", 0.86, 0.89, -1.65], ["O", -1.1, -1.07, 1.51], ["O", -1.49, -1.1, -1.16], ["O", 0.83, -2.04, -0.46], ["O", -1.68, 1.51, -1.1], ["O", -1.28, 1.53, 1.8], ["O", 1.55, -1.7, 2.21], ["Hf", -0.16, -2.41, -2.2], ["Zr", -2.45, -2.31, 0.42], ["Hf", -0.19, 2.66, -2.16], ["Hf", -2.48, 0.17, -2.52], ["Zr", 2.55, -2.44, 0.44], ["O", 0.82, 3.43, -0.46], ["Hf", 2.52, 0.15, -2.52], ["Zr", 2.47, 2.62, 0.42]], "-4, not settled": [["O", 0.58, 1.49, 1.12], ["O", 0.09, -1.88, -0.63], ["O", 0.24, 1.07, -1.88], ["O", -1.79, -1.01, 1.39], ["O", 0.9, -1.72, 2.1], ["O", -2.28, -1.08, -1.41], ["Zr", 1.88, -2.22, 0.25], ["Hf", 1.8, 0.17, 2.33], ["O", -2.05, 1.65, 1.63], ["O", -2.35, 1.61, -1.32], ["Hf", 1.86, 0.28, -2.71], ["O", 2.92, -1.01, -1.42], ["Hf", -0.86, -2.28, -2.38], ["Zr", 1.84, 2.87, 0.25], ["O", 2.85, 1.57, -1.16], ["O", 0.2, 0.85, 3.45]]}}}, "notes": {"on all the methods": ["Charges from +2 to −4 were calculated, in a supercell of 96 atoms whose images lie 10.5 Å apart. There, at one mean-value k-point, away from Γ, VASP relaxed 144 defect structures with PBEsol, and then, with r²SCAN, the best at each charge that the defect held. A relaxation stops, often at its first step in the second functional, once it is predicted to gain under 4 meV more in the first or 8 meV in the second (16 after its first step), and that gain is counted. One that runs out of steps may have up to 50 meV left. The size correction (after Kumagai and Oba) uses a static permittivity of 20 to 26 by axis. Of the structures in PBEsol, 48 began from random distortions, at charges of +2, +1, 0, −1, −2 and −4, and twelve of these came to no usable end. Where PBEsol left other forms near the best there, the lowest few were relaxed in r²SCAN too. Last, five in PBEsol began from the best structure of a nearby charge. That stage, with its finds carried to nearby charges, lowered the first supercell's own state by 0.40 eV at −4.", "Every value leaves out spin–orbit coupling, which in r²SCAN narrows the host's gap by 0.03 eV (1%).", "The host was relaxed with its symmetry kept. On a coarser k-mesh that both codes took, VASP's gap with the supercell's PAW files differs from our DFT code's in HSE06 by −0.027 eV (−0.5%), and in DD-RSH-CAM by −0.045 eV (−0.7%). The conduction-band bottom is set by our DFT code's gap, so depths below it from VASP's cells would change by as much against VASP's own.", "DD-RSH-CAM's share of exact exchange comes from the electronic permittivity in r²SCAN, and wasn't made self-consistent. Fitted to the screening in the random-phase approximation on r²SCAN's bands, its inverse range is 1.51 Å⁻¹.", "The search can still miss a lower structure. In 91 settled defects of a random sample, twelve further random starting structures at each charge that they held lowered the least energy at some Fermi level by over 0.1 eV in 11, in r²SCAN's first supercell. The median of those falls was 0.4 eV (17% of the gap), and the largest 1.9 eV. Counting unstable charges too, 27 of 424 states fell by over 0.1 eV. This record's values include no such further random structures.", "At a charge of −4, the stage with random starts replaced the search's earlier state, for a gain of under 0.5 eV. That earlier state didn't go on to any larger supercell or hybrid, where it could be the lower. ", "To scale any error here, 0.1 eV is 1.8% of this crystal's gap in HSE06. The tests and other runs of ours that the methods' notes cite mostly used earlier builds of the programs."], "on r²SCAN": ["Aligned by the mean electrostatic potential, HSE06's valence-band top lies 0.73 eV below r²SCAN's, and its conduction-band bottom 0.41 eV above r²SCAN's, whose gap is 4.57 eV with the supercell's settings. Unless it is said below, a deep level stays put while those edges move, so its depth changes by that edge's shift.", "With r²SCAN, VASP also relaxed the states that are stable or nearly so in a larger supercell, of 192 atoms whose images lie 14.3 Å apart, and corrected them likewise. That changed their energies by +0.12 eV at +2, +0.01 eV at +1, +0.01 eV at 0, +0.01 eV at −1, 0.00 eV at −2 and +0.06 eV at −4. The results include those changes, while the structures and the relaxation that follows a capture are the first cell's. Any other charge takes the change of the nearest one that was repeated. Counting from the valence-band top, the first cell alone gave (+2/+1) at 1.02 eV; (+1/0) at 1.44 eV; (0/−1) at 2.03 eV; (−1/−2) at 4.45 eV; (−2/−4) unsettled at 5.52 eV. A still larger cell might move (+2/+1) by up to as much again, either way.", "The level (−3/−4) isn't given: a further hole may well be held like the one before it, but this method can't show how deeply. Whatever that state's energy, the charges −2 and −4 cross 5.56 eV above the valence-band top and 0.15 eV below the conduction-band bottom. The charge of −2 may not be stable at all, since the state at a charge of −3 may lie lower.", "At a charge of +2, it has 6 O at 1.65 to 2.21 Å, where Zr had 7 O at 2.04 to 2.26 Å (of which 1 O is now 2.94 Å away). At a charge of +1, with one unpaired electron and 79% of the atoms' spin on one Cr, it has 6 O at 1.65 to 2.15 Å, where Zr had 7 O at 2.04 to 2.26 Å (of which 1 O is now 2.92 Å away), and lies 0.3 Å off the site. At a charge of 0, with two unpaired electrons and 91% of the atoms' spin on one Cr, it has 6 O at 1.80 to 2.17 Å, where Zr had 7 O at 2.04 to 2.26 Å (of which 1 O is now 2.81 Å away), and lies 0.3 Å off the site. At a charge of −1, with three unpaired electrons and 97% of the atoms' spin on one Cr, it has 6 O at 1.95 to 2.18 Å, where Zr had 7 O at 2.04 to 2.26 Å (of which 1 O is now 2.83 Å away), and lies 0.3 Å off the site. At a charge of −2, with four unpaired electrons and 95% of the atoms' spin on one Cr, it has 5 O at 2.01 to 2.25 Å, where Zr had 7 O at 2.04 to 2.26 Å (of which 2 O are now 2.51 to 2.69 Å away).", "These energies put the crystal 19 meV per atom above its competing phases of other formulas, which is within the functional's error, so it is taken as level with them, which narrows the chemical potentials' range or fixes them.", "At a charge of 0 the defect can capture an electron from the conduction-band bottom, which frees 3.67 eV. The atoms then move, by 2.4 amu^½ Å in mass-weighted distance, and give 1.22 eV to phonons, so the emission peaks at 2.46 eV. Of that relaxation, 0.31 eV is the correction for the cell's size, mostly for the ions' polarisation beyond it. The motion and its forces are only those within the cell. By the forces that set off that motion, the phonons' mean energy is 71 meV, and so the Huang–Rhys factor is 17. That makes the band 0.69 eV wide at half its height in the cold, and 0.74 eV at 300 K. The two states' parabolas cross 1.2 eV up, which is the classical barrier to capture without light. Any error in HSE06's gap passes into these energies. Stiff modes rule the phonons' mean energy, so the Huang–Rhys factor is a lower bound. This isn't the light of a transition within Cr's own d or f shells, which wasn't calculated. The electron is taken from its band's edge, though by this method it first traps itself in this crystal, by 0.38 eV, which would lower the zero-phonon line by as much. In our tests of an earlier version of this method in GaN, emission peaks were 0.15 to 0.9 eV too low, or 4 to 26% of its gap.", "At a charge of 0 and −2 at least one starting structure didn't settle, or moved atoms too far out for this cell, and is left out. Where Cr has a partly filled d or f shell, its levels are less sure, since r²SCAN misplaces such a shell.", "These further numbers aren't settled. A state at a charge of −3 isn't counted, since some of the charge is in a band. If it is counted, then by r²SCAN's own states, at +2, +1, 0, −1, −2, −3 and −4, the metastable (−3/−4) lies 1.54 eV below the conduction-band bottom. A carrier in a wide orbital is counted from its band edge there, and moves with it from r²SCAN to HSE06. The energy of so spread an electron depends on the cell. At its one k-point, the perfect crystal's lowest empty level lies 0.03 eV above the conduction-band bottom.", "There is only a bound on the energy at a charge of −3, so the levels on either side aren't settled.", "These numbers aren't settled, and are only for information. The charges that came out stable are +2, +1, 0, −1, −2 and −4. With the Fermi level at the valence-band top, the formation energy came out at 18.72 eV or less at a charge of −3. A bound isn't a run's energy, but that of the next charge with a weakly bound carrier added. Counted from the valence-band top, the runs put the level (−2/−4) at 5.56 eV.", "O₂ is taken as no richer than at 1000 K and 1 bar, and all else is at 0 K. With the Fermi level less than 0.48 eV above the valence-band top, or less than 2.28 eV below the conduction-band bottom, its energy is below zero, so it would form until it had pushed the Fermi level back.", "Its structure at a charge of −4 isn't described here, and may differ by bonds that are broken or made. HSE06 often makes so wide a gap too narrow, by a few tenths of an eV or, in the widest, by over 2 eV, so levels may lie further from one edge or both than is given, and one just inside the true gap may be missed. The edges' error also passes into the formation energies of charged states, and of those with a shallow or localised carrier.", "The chemical potentials rest on energies at 0 K in r²SCAN, by our DFT code, of the elements, the host and any competing phases, each relaxed within its symmetry and searched for lower magnetic states in small cells. Those phases were picked from lists of known and predicted crystals by earlier calculations and learned potentials' estimates, so one may have been missed. Unmeasured cells that seem to be only the host with a little of the guest weren't counted.", "Only the nearest neighbours are listed, so longer bonds may be left out."], "on HSE06": ["Our DFT code then relaxed the perfect cell and six of the defect's structures in HSE06, on the same lattice. The perfect cell's atoms moved by up to 0.02 Å, which gained 0.13 eV, and the defect's structures were given the same moves beforehand. The valence-band top and the gap of 5.74 eV are HSE06's by our DFT code for the crystal's own cell, whose atoms were relaxed likewise, but on a k-mesh and with its symmetry kept. That widened the gap by 0.03 eV.", "At each structure's end our DFT code searched for a lower electronic state, with the net spin free. The atoms were held in that search, so it can miss a state that is lower only once they have moved. For the states that count it found none more than 0.03 eV lower.", "With r²SCAN, VASP also relaxed the states that are stable or nearly so in a larger supercell, of 192 atoms whose images lie 14.3 Å apart, and corrected them likewise. That changed their energies by +0.12 eV at +2, +0.01 eV at +1, +0.01 eV at 0, +0.01 eV at −1, 0.00 eV at −2 and +0.06 eV at −4. HSE06 wasn't run in that cell, and its energies at those charges are given the same changes. A still larger cell might move a level by up to as much again, either way. Any other charge takes the change of the nearest one that was repeated.", "As the Fermi level rises through the gap, the defect's charge seems to go from +2 to +1, then 0, then −1, then −2, then −4. (+2/+1) lies 0.33 eV above the valence-band top and 5.41 eV below the conduction-band bottom. (+1/0) lies 1.06 eV above the valence-band top and 4.68 eV below the conduction-band bottom. (0/−1) lies 1.65 eV above the valence-band top and 4.09 eV below the conduction-band bottom. (−1/−2) lies 4.21 eV above the valence-band top and 1.52 eV below the conduction-band bottom. (−2/−4) isn't settled: at a charge of −3, a further hole may well be held like the one before it, but this method can't show by how much. Whatever that state's energy, the charges −2 and −4 cross 5.73 eV above the valence-band top and 0.01 eV below the conduction-band bottom. The charge of −2 may not be stable at all, since the state at a charge of −3 may lie lower.", "Counting from the valence-band top, the study from r²SCAN's energies, in HSE06's gap of 5.71 eV on r²SCAN's structure, has (+2/+1) at 0.91 eV; (+1/0) at 1.43 eV; (0/−1) at 2.03 eV; (−1/−2) at 4.43 eV; (−2/−4) unsettled at 5.56 eV.", "At a charge of +1, with one unpaired electron and 81% of the atoms' spin on one Cr, it has 6 O at 1.60 to 2.13 Å, where Zr had 7 O at 2.03 to 2.26 Å (of which 1 O is now 2.95 Å away), and lies 0.3 Å off the site. At a charge of 0, with two unpaired electrons and 93% of the atoms' spin on one Cr, it has 6 O at 1.79 to 2.15 Å, where Zr had 7 O at 2.03 to 2.26 Å (of which 1 O is now 2.82 Å away), and lies 0.3 Å off the site. At a charge of −1, with three unpaired electrons and 93% of the atoms' spin on one Cr, it has 6 O at 1.95 to 2.18 Å, where Zr had 7 O at 2.03 to 2.26 Å (of which 1 O is now 2.82 Å away), and lies 0.3 Å off the site. At a charge of −2, with four unpaired electrons and 91% of the atoms' spin on one Cr, it has 5 O at 2.04 to 2.28 Å, where Zr had 7 O at 2.03 to 2.26 Å (of which 2 O are now 2.51 to 2.67 Å away).", "The defect's own relaxation in HSE06 gained 0.10 eV at +2, 0.06 eV at +1, 0.01 eV at 0, 0.01 eV at −1, 0.03 eV at −2 and 0.03 eV at −4.", "At a charge of 0 the defect can capture an electron from the conduction-band bottom, which frees 4.09 eV. The atoms then move, by 2.4 amu^½ Å in mass-weighted distance, and give 1.36 eV to phonons, so the emission peaks at 2.73 eV. Of that relaxation, 0.33 eV is the correction for the cell's size, mostly for the ions' polarisation beyond it. The motion and its forces are only those within the cell. By the forces that set off that motion, the phonons' mean energy is 75 meV, and so the Huang–Rhys factor is 18. That makes the band 0.75 eV wide at half its height in the cold, and 0.79 eV at 300 K. The two states' parabolas cross 1.4 eV up, which is the classical barrier to capture without light. Any error in HSE06's gap passes into these energies. Stiff modes rule the phonons' mean energy, so the Huang–Rhys factor is a lower bound. This isn't the light of a transition within Cr's own d or f shells, which wasn't calculated. This hybrid's light, as it's calculated here, wasn't checked against measurement.", "At a charge of 0 and −2 at least one starting structure didn't settle, or moved atoms too far out for this cell, and is left out. Where Cr has a partly filled d or f shell, its levels are less sure, since its starting structures and spins come from semilocal functionals, and a hybrid too can misplace such a shell.", "HSE06 often makes so wide a gap too narrow, by a few tenths of an eV or, in the widest, by over 2 eV, so levels may lie further from one edge or both than is given, and one just inside the true gap may be missed.", "Only the nearest neighbours are listed, so longer bonds may be left out."], "on DD-RSH-CAM": ["Our DFT code then relaxed the perfect cell and six of the defect's structures in DD-RSH-CAM, on the same lattice. The perfect cell's atoms moved by up to 0.06 Å, which gained 0.25 eV, and the defect's structures were given the same moves beforehand. The valence-band top and the gap of 6.72 eV are DD-RSH-CAM's by our DFT code for the crystal's own cell, whose atoms were relaxed likewise, but on a k-mesh and with its symmetry kept. That widened the gap by 0.06 eV. DD-RSH-CAM's share of exact exchange falls from 100% at short range to 20% at long range, which is the inverse of the crystal's electronic permittivity, and is half way between at 0.3 Å. Where a band edge is made of d levels whose shell isn't full, DD-RSH-CAM's gap can be far too wide: by 1 to 3 eV in the monoxides from MnO to NiO (Liu et al., 2020, J. Phys.: Condens. Matter 32, 015502). In our tests it is 0.7 eV too wide in TiO₂, whose shell is empty, and in LiCoO₂, whose cobalt has no moment, it is 6.5 eV where HSE06 gives 4.2.", "At each structure's end our DFT code searched for a lower electronic state, with the net spin free. The atoms were held in that search, so it can miss a state that is lower only once they have moved. For the states that count it found none more than 0.03 eV lower.", "With r²SCAN, VASP also relaxed the states that are stable or nearly so in a larger supercell, of 192 atoms whose images lie 14.3 Å apart, and corrected them likewise. That changed their energies by +0.12 eV at +2, +0.01 eV at +1, +0.01 eV at 0, +0.01 eV at −1, 0.00 eV at −2 and +0.06 eV at −4. DD-RSH-CAM wasn't run in that cell, and its energies at those charges are given the same changes. A still larger cell might move a level by up to as much again, either way. Any other charge takes the change of the nearest one that was repeated.", "Its levels in DD-RSH-CAM aren't settled, since not every run finished soundly.", "Counting from the valence-band top, the study from r²SCAN's energies, in HSE06's gap of 5.7 eV, has (+2/+1) at 0.91 eV; (+1/0) at 1.43 eV; (0/−1) at 2.03 eV; (−1/−2) at 4.43 eV; (−2/−4) unsettled at 5.56 eV. That puts (+2/+1) 4.79 eV, (+1/0) 4.27 eV, (0/−1) 3.67 eV and (−1/−2) 1.27 eV below HSE06's conduction-band bottom.", "These further numbers aren't settled. By DD-RSH-CAM's own states, at +2, 0, −1, −2 and −4, (+2/0) lies 0.57 eV above the valence-band top, (0/−1) lies 1.62 eV above the valence-band top, (−1/−2) lies 1.99 eV below the conduction-band bottom and (−2/−4) lies 0.23 eV below the conduction-band bottom."]}, "run_times": ["HSE06 single point, with a search for lower states, in our DFT code, 2 runs (96 atoms): 774 to 1,307 s each on 8 vCPUs (AMD EPYC, Intel Xeon).", "HSE06 relaxation, with a search for lower states, in our DFT code, 7 runs (96 atoms): 505 to 3,366 s each on 8 vCPUs (AMD EPYC, Intel Xeon).", "HSE06 band edges of the host in our DFT code (12 atoms): 17 s on 16 vCPUs (AMD EPYC).", "HSE06 relaxation of the host's own cell in our DFT code (12 atoms): 60 s on 8 vCPUs (Intel Xeon).", "HSE06 band edges of the host in our DFT code (12 atoms): 54 s on 8 vCPUs (Intel Xeon).", "DD-RSH-CAM single point, with a search for lower states, in our DFT code (96 atoms): 1,252 s on 8 vCPUs (AMD EPYC).", "DD-RSH-CAM relaxation, with a search for lower states, in our DFT code, 6 runs (96 atoms): 1,147 to 5,601 s each on 8 vCPUs (AMD EPYC, Intel Xeon).", "DD-RSH-CAM band edges of the host in our DFT code (12 atoms): 31 s on 16 vCPUs (AMD EPYC).", "DD-RSH-CAM relaxation of the host's own cell in our DFT code (12 atoms): 119 s on 8 vCPUs (AMD EPYC).", "DD-RSH-CAM band edges of the host in our DFT code (12 atoms): 67 s on 8 vCPUs (AMD EPYC).", "DD-RSH-CAM relaxation, with a search for lower states, in our DFT code, which ended unfinished: 21,678 s on 8 vCPUs (Intel Xeon).", "HSE06 single point of a reference in our DFT code, 2 runs (2 atoms): 29 to 41 s each on 8 vCPUs (AMD EPYC).", "r²SCAN single point, with a search for lower states, in our DFT code, 7 runs (96 atoms): 56 to 419 s each on 8 vCPUs (AMD EPYC, Intel Xeon).", "r²SCAN single point of a reference in our DFT code, 2 runs (2 atoms): 8 s each on 8 vCPUs (AMD EPYC).", "G₀W₀ of the host in our DFT code (12 atoms): 27 s on 16 vCPUs (AMD EPYC).", "G₀W₀ of a doped supercell in our DFT code (96 atoms): 281 s on 16 vCPUs (Intel Xeon)."]}